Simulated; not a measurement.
{"formula": "HfPtGe", "space_group": "F-43m", "property": "orbital make-up of the electronic states", "method": {"name": "r²SCAN, with Löwdin's projections of the states", "program": "our DFT code", "known_error": "In our tests on 61 crystals, our DFT code and VASP agreed within 0.05 eV on a centre and 1 point on a share nine times in ten, but another choice of orbitals often changes a share by 10 to 60% of itself, and typically moves a centre by 0.1 eV, or by 0.3 for an early metal's d and 0.7 for a metal's p."}, "notes": ["Our DFT code projects the states on free atoms' orbitals, made orthogonal by Löwdin's method, and our own script averages over energy, so counts and shares are approximate.", "A shell's centre is the mean energy of the middle 80% of its filled states, over all its element's atoms, and its marks are the means around their 10% and 90% points. Its count includes its share of the bonds, so a formally empty shell has one too.", "Energies are from the valence-band top, and states are counted down to −12 eV, or −17 for Hf 5d, Ge 4s and Ge 4p. A shell may have gaps between its marks, so its centre is a mean and needn't be a level. Weight in a distant band can pull a mark far out, and the centre too.", "The shares of the highest filled and the lowest empty state are means over any states that are degenerate with them. Those within 0.3 eV can differ, since a flatter band nearby can outweigh that state.", "The rest of the states lies in shells that aren't named, such as most elements' outer s, or in no orbital, as between the atoms. Most metals' empty p shells aren't projected on, so their neighbours' counts and shares take in part of that weight.", "These states are calculated without spin–orbit coupling, which would split Hf 5d and Pt 5d.", "The remaining notes are on the crystal's structure and ground state.", "In an intermetallic compound, boride, carbide or silicide of a transition metal, the gap in r²SCAN can be too wide as well as too narrow.", "With spin–orbit coupling a gap in r²SCAN is usually too narrow, so it needn't be nearer the real one than the gap without."], "values": {"filled_shells": {"Hf 5d": {"electrons_per_atom": 2.9, "centre_eV": -2.74, "lower_mark_eV": -6.8, "upper_mark_eV": -0.6}, "Pt 5d": {"electrons_per_atom": 8.8, "centre_eV": -4.27, "lower_mark_eV": -5.4, "upper_mark_eV": -2.7}, "Ge 4s": {"electrons_per_atom": 1.4, "centre_eV": -8.84, "lower_mark_eV": -10.2, "upper_mark_eV": -3.2}, "Ge 4p": {"electrons_per_atom": 3.1, "centre_eV": -3.07, "lower_mark_eV": -5.9, "upper_mark_eV": -0.8}}, "shares_within_0.3_eV_of_the_valence_band_top_percent": {"Hf 5d": 76, "Ge 4p": 15, "Pt 5d": 2, "the rest": 6}, "shares_within_0.3_eV_of_the_conduction_band_bottom_percent": {"Hf 5d": 49, "Pt 5d": 25, "Ge 4p": 22, "Ge 4s": 1, "the rest": 3}, "shares_of_the_highest_filled_state_percent": {"Hf 5d": 86, "Ge 4p": 7, "the rest": 6}, "shares_of_the_lowest_empty_state_percent": {"Hf 5d": 48, "Pt 5d": 28, "Ge 4p": 22, "the rest": 2}}, "structure": {"cell": {"a": 6.137}, "sites": [["Hf", "4a", 0, 0, 0], ["Pt", "4c", 0.25, 0.25, 0.25], ["Ge", "4b", 0.5, 0.5, 0.5]], "relaxed_in": "r²SCAN", "starting_structure": "a calculated one from the Alexandria database"}, "ground_state": {"method": "r²SCAN", "program": "our DFT code", "energy_above_hull_meV_per_atom": 0, "magnetic_order": "none"}, "run_times": {"this_property": ["Our DFT code, r²SCAN single point with density of states (3 atoms, 7×7×7 k-mesh, 16×16×16 k-mesh for the density of states): 16 s on 4 vCPUs (AMD EPYC)."]}}